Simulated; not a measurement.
{"formula": "Cs2Co2PdSe4", "space_group": "Fmmm", "property": "electric field gradients and quadrupole couplings", "method": {"name": "r²SCAN+rVV10", "program": "dft", "known_error": "In our tests on 74 crystals, none a known magnet or with a U, 83 quadrupole couplings lay typically 10% from the measured ones, but small ones can be far off, and in four salts with nearly degenerate d orbitals Fe's Mössbauer splittings were mostly 1.6 to 3 times too large."}, "notes": ["The gradients are for atoms at rest. Vzz is the tensor's principal value of largest size. A coupling is the size of eQVzz/h, for the isotope's tabulated quadrupole moment Q (Stone, IAEA, INDC(NDS)-0833, 2021).", "The gradients are those of the magnetic state, whose order, uneven filling of the orbitals or slight distortion can give a site a gradient or an asymmetry that the structure's symmetry forbids. Where it makes a site's atoms differ, the largest is given. An NQR line leaves out the hyperfine field of that order, which would split it.", "The remaining notes are on the crystal's structure and ground state.", "r²SCAN's large moments can open a gap in a chalcogenide or pnictide of Fe, Co or Ni that is really a metal, as FeSe is, though a real gap may also be over twice as wide.", "r²SCAN+rVV10 can choose the wrong magnetic order, or give one to a crystal that really has none."], "caution": "The crystal's structure or ground state is in some doubt; see the notes after the results.", "structure": {"cell": {"a": 6.191, "b": 10.795, "c": 14.457}, "sites": [["Cs", "8i", 0, 0, 0.3386], ["Co", "8e", 0.25, 0.25, 0], ["Pd", "4a", 0, 0, 0], ["Se", "16m", 0, 0.1755, 0.1097]], "relaxed_in": "r²SCAN+rVV10", "starting_structure": "a calculated one, made by putting other elements into a structure from the Materials Project or the Crystallography Open Database and relaxing it with the learned potential PET-OMat"}, "values": {"sites": {"Cs": {"Vzz_1e21_V_per_m2": -6.25, "asymmetry": 0.36, "isotope": "133Cs", "quadrupole_coupling_size_MHz": 0.519, "highest_NQR_line_MHz": 0.11}, "Co": {"Vzz_1e21_V_per_m2": 10.9, "asymmetry": 0.57, "Vzz_axis": "at 52° to its shortest bond (to Se)", "isotope": "59Co", "quadrupole_coupling_size_MHz": 111, "highest_NQR_line_MHz": 23.0}, "Pd": {"Vzz_1e21_V_per_m2": null}, "Se": {"Vzz_1e21_V_per_m2": 8.72, "asymmetry": 0.72}}}, "ground_state": {"method": "r²SCAN+rVV10", "program": "dft", "energy_above_hull_meV_per_atom": 59, "magnetic_order": "antiferromagnetic"}, "notes_on_the_results": {"notes": ["In 10²¹ V/m², Vzz comes out as +4.17 (asymmetry 0.38) at Pd. That isn't given as a value, since it's what is left of large parts that cancel, on which our codes have disagreed.", "By Löwdin's projections, Co's d orbitals hold 7.77 electrons, and dxy + dx²−y² − (dxz + dyz)/2 − dz² is +0.44, with z along the axis of Vzz. These counts move charge from anions to cations, so they compare only between sites with like neighbours, and to about 0.03 electron. A positive imbalance makes Vzz more positive, but uneven p orbitals, which aren't counted, often outweigh it.", "The remaining notes are on the crystal's structure and ground state.", "Against the structure on which the magnetic orders were first compared, the lowest one's relaxation strains the crystal by up to 1.8%."]}, "run_times": {"this_property": ["r²SCAN+rVV10 single point with electric field gradients (9 atoms, 160 k-points, spin-polarised): 63 s on 16 vCPUs (Intel Xeon).", "r²SCAN+rVV10 single point (9 atoms, 160 k-points, spin-polarised): 37 s on 16 vCPUs (Intel Xeon).", "Together these used 27 vCPU-minutes."]}}